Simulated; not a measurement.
{"formula": "Rb4KTl3Br8", "space_group": "R-3m", "property": "effective masses", "method": {"name": "r²SCAN+rVV10 without spin–orbit coupling or phonons, as the bare bands' conductivity masses, averaged over each edge's carriers at 300 K", "program": "The DFT code and BoltzTraP2 26.3.1"}, "notes": ["A carrier's mass is the harmonic mean over directions.", "The distance to the next band is the least at one k-point, among the states within 0.1 eV of the edge.", "Spin–orbit coupling on its heavy atoms can change the masses markedly.", "The calculated cell is nearly 4 copies of a smaller one. That folds the bands, so the next band can be the same one, brought from another wavevector.", "The remaining notes are on the crystal's structure and ground state.", "Without spin–orbit coupling, the gap in r²SCAN+rVV10 of a halide of Tl or Pb is typically about 10% too narrow.", "With spin–orbit coupling a gap in r²SCAN+rVV10 is usually too narrow, so it needn't be nearer the real one than the gap without."], "caution": "Some of these results are doubtful; see the notes after them.", "values": {"electron_mass_mₑ": 0.53, "electron_masses_by_direction_mₑ": {"in the ab plane": 0.44, "along c": 0.88}, "electron_density_of_states_mass_mₑ": 0.53, "effective_density_of_conduction_states_at_300_K_per_cm3": 9.7e+18, "distance_to_the_next_conduction_band_eV": 0.63, "hole_mass_mₑ": 4.2, "hole_masses_by_direction_mₑ": {"in the ab plane": 3.9, "along c": 5.0}, "hole_density_of_states_mass_mₑ": 12, "effective_density_of_valence_states_at_300_K_per_cm3": 1.1e+21, "distance_to_the_next_valence_band_eV": 0.0}, "structure": {"cell": {"a": 9.511, "c": 23.224}, "sites": [["Rb", "3a", 0, 0, 0], ["Rb", "9e", 0.5, 0, 0], ["K", "3b", 0, 0, 0.5], ["Tl", "9d", 0.5, 0, 0.5], ["Br", "6c", 0, 0, 0.2478], ["Br", "18h", 0.1653, 0.8347, 0.5802]], "relaxed_in": "r²SCAN+rVV10", "starting_structure": "a calculated one from the Alexandria database"}, "ground_state": {"method": "r²SCAN+rVV10", "program": "dft", "energy_above_hull_meV_per_atom": 18, "magnetic_order": "none"}, "notes_on_the_results": {"on_the_method": {"known_error": "We have no test on bands as narrow as its holes', whose masses depend strongly on the functional, and whose real carriers often hop as small polarons."}}, "run_times": {"this_property": ["r²SCAN+rVV10 single point with band energies, 5 runs (16 atoms, 16 k-points): from 7 s (bands at 16 k-points) to 36 s (bands at 320 k-points) on 16 vCPUs, summing to 1.8 min.", "BoltzTraP2, band interpolation and Boltzmann transport (16 atoms, 4 bands, 282 irreducible k-points): 4 s on 4 vCPUs (AMD EPYC).", "Together these used 30 vCPU-minutes."]}}